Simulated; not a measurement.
{"formula": "Ba5P4", "space_group": "Cmce", "property": "lattice thermal conductivity", "of": {"temperature_K": 300}, "method": {"name": "the phonons' Boltzmann equation by relaxation times, with three-phonon and isotope scattering, and wave-like tunnelling between branches, on forces from r²SCAN+rVV10", "program": "The DFT code and phono3py 4.13, with our own scripts for the force constants", "known_error": "In our tests near 300 K, some in PBEsol, crystals that were too anharmonic for this method or had imaginary modes came out at 0.3 to 4 times the measured value."}, "notes": ["An element's sites are numbered in the order in which the structure lists them.", "Wavevectors q are in the reciprocal axes of the conventional cell.", "The remaining notes are on the crystal's structure and ground state.", "The gap in r²SCAN+rVV10 is typically 20 to 30% too narrow, by our tests."], "caution": "Some of these results are doubtful; see the notes after them.", "structure": {"cell": {"a": 16.526, "b": 8.346, "c": 8.429}, "sites": [["Ba", "4a", 0, 0, 0], ["Ba", "16g", 0.1471, 0.1686, 0.3359], ["P", "8d", 0.1975, 0, 0], ["P", "8f", 0, 0.0977, 0.5961]], "relaxed_in": "r²SCAN+rVV10", "starting_structure": "a calculated one from the Materials Project"}, "values": {"conductivity_W_per_m_K": null}, "ground_state": {"method": "r²SCAN+rVV10", "program": "dft", "energy_above_hull_meV_per_atom": 0, "magnetic_order": "none"}, "notes_on_the_results": {"notes": ["The conductivity isn't settled, since the fitted force constants give imaginary phonons, among them one of 4i cm⁻¹ at the zone-boundary point q = (1, 0, 0) (in the Brillouin zone of Cmce), with 87% of its kinetic energy on Ba (79% on Ba2) and 13% on P, which may be the fit's error or a real instability.", "With the imaginary modes simply left out, phono3py gives 1.3 W/(m K) at 300 K, as a mean over directions, with principal values from 1.2 to 1.4. That is by relaxation times and tunnelling, and without four-phonon scattering. It may be far off, and counts as no value. In our test in DFT, five real crystals with modes of up to 110i cm⁻¹ came out at 0.3 to 1.9 times their measured conductivities.", "Its harmonic spectrum, by frozen waves, leaves it unsettled whether any mode is imaginary. The lowest came out at 6i cm⁻¹ at the zone-boundary point q = (1, 0, 0)."]}, "run_times": {"this_property": ["Drawing of randomly displaced supercells: 2 s on 4 vCPUs (AMD EPYC).", "r²SCAN+rVV10 single point, 82 runs: from 9 s (54 atoms, 4 k-points) to 38 s (90 atoms, 2×2×2 k-mesh) on 16 vCPUs, summing to 26 min.", "r²SCAN DFPT permittivity and Born charges with their ground state (18 atoms, 48 k-points, further k-points of its own for the field's response): 50 s on 16 vCPUs (AMD EPYC).", "phono3py, harmonic phonons, after a fit of force constants to given forces (18 atoms, 294 q-points): 2.0 min on 16 vCPUs (AMD EPYC).", "phono3py, phonon Boltzmann transport by relaxation times with three-phonon scattering, after a fit of force constants to given forces (18 atoms, 294 q-points): 3.5 min on 16 vCPUs (AMD EPYC).", "Together these used 8.7 vCPU-hours."]}}